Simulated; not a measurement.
{"formula": "BaCuScSe3", "space_group": "Cmcm", "property": "spin–orbit splittings at the band edges", "method": {"name": "r²SCAN with spin–orbit coupling", "program": "dft", "known_error": "In our tests on 11 semiconductors with no atom heavier than tellurium, r²SCAN's split-off energies were typically 5% under the measured ones (in Carrier and Wei, arXiv:cond-mat/0403409), while its gaps are usually too narrow, and its spin splittings have had only one test against measurement (Sakano et al., arXiv:1205.3005)."}, "notes": ["The bands, and so the gap, were made self-consistent with spin–orbit coupling, with no atom moved.", "The crystal has an inversion, which with time reversal keeps every level twofold, so no band's spins are split.", "Coordinates of k are in the reciprocal axes of the conventional cell.", "The remaining notes are on the crystal's structure and ground state.", "r²SCAN puts Cu's and Ag's filled d levels too high, so such a compound's gap is typically 0.6 to 1.1 eV too narrow, and can close."], "values": {"r²SCAN_gap_without_the_coupling_eV": 0.87, "r²SCAN_gap_with_the_coupling_eV": 0.82, "valence_top_at": "Γ", "conduction_bottom_at": "zone-boundary point k = (0, 1, 0)", "valence_split_off_energy_eV": 0.23, "valence_spin_splitting_meV": 0, "valence_spin_splitting_coefficient_α_eV_Å": 0, "conduction_spin_splitting_meV": 0, "conduction_spin_splitting_coefficient_α_eV_Å": 0}, "structure": {"cell": {"a": 4.061, "b": 13.928, "c": 10.247}, "sites": [["Ba", "4c", 0, 0.2525, 0.25], ["Cu", "4c", 0, 0.5329, 0.25], ["Sc", "4a", 0, 0, 0], ["Se", "4c", 0, 0.9345, 0.25], ["Se", "8f", 0, 0.3709, 0.5532]], "relaxed_in": "r²SCAN", "starting_structure": "a calculated one from the Open Quantum Materials Database"}, "ground_state": {"method": "r²SCAN", "program": "dft", "energy_above_hull_meV_per_atom": 0, "magnetic_order": "none"}, "notes_on_the_results": {"notes": ["Without the coupling, the valence edge at Γ has three levels within 288 meV. With it, the second pair of levels there lies 149 meV lower than the first, and the third 390 meV lower. That fits one threefold level which the crystal field has split, with a split-off energy of 230 meV, though the levels' orbitals weren't examined.", "Without the coupling, the conduction edge isn't a threefold level that lies clear of the other bands, so it gets no split-off energy.", "The remaining notes are on the crystal's structure and ground state.", "The crystal's relaxation began in space group Pnma with 24 atoms in the primitive cell, and ended within 0.03 Å of the higher symmetry of space group Cmcm."]}, "run_times": {"this_property": ["r²SCAN+SOC single point with band energies (12 atoms, 81 k-points, with a search for the band edges over many further k-points): 35 s on 16 vCPUs (Intel Xeon)."]}}